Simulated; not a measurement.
{"formula": "InGeTaS5", "space_group": "P-1", "property": "Bader charges", "method": {"name": "r²SCAN, with Bader's analysis of the density", "program": "our DFT code", "known_error": "In our tests on over 100 crystals, our DFT code's and VASP's mean charges of an element differed by 0.01 e in the median, and by about 0.3 e at most, in perchlorates, where our DFT code's match a calculation with all the electrons."}, "notes": ["Sites are numbered by element in the order of the structure's list, and are given only where an element's atoms differ by 0.05 e or more.", "A Bader charge is not an oxidation state: in a salt it's usually smaller, and in an alloy it also counts how the atoms share the space.", "Our own script averages the atoms' charges, and gives any maximum of the density on a bond between two like atoms of a non-metal or metalloid to those atoms.", "The values leave out spin–orbit coupling."], "caution": "The crystal's structure or ground state is in some doubt; see the notes after the results.", "values": {"mean_charges_e": {"In": 0.73, "Ge": 1.41, "Ta": 2.2, "S": -0.87}, "charges_of_unlike_sites_e": {"S1": -0.76, "S2": -0.89, "S3": -0.96, "S4": -0.87, "S5": -0.86}, "mean_basin_volumes_Å3": {"In": 30.8, "Ge": 12.4, "Ta": 12.1, "S": 28.4}}, "structure": {"cell": {"a": 6.913, "b": 6.981, "c": 8.851, "alpha": 79.92, "beta": 73.06, "gamma": 76.56}, "sites": [["In", "2i", -0.0186, 0.4563, 0.2108], ["Ge", "2i", 0.2065, 0.9798, 0.8817], ["Ta", "2i", 0.4765, 0.7614, 0.4977], ["S", "2i", 0.1146, 0.9399, 0.1496], ["S", "2i", 0.2485, 0.0635, 0.4978], ["S", "2i", 0.2588, 0.5596, 0.4692], ["S", "2i", 0.3797, 0.2238, 0.7979], ["S", "2i", 0.3863, 0.6973, 0.7942]], "relaxed_in": "r²SCAN", "starting_structure": "a calculated one from the Open Quantum Materials Database"}, "ground_state": {"method": "r²SCAN", "program": "our DFT code", "energy_above_hull_meV_per_atom": 97, "magnetic_order": "none"}, "notes_on_the_results": {"notes": ["The remaining notes are on the crystal's structure and ground state.", "The crystal's relaxation moved far from the starting structure.", "In r²SCAN, a gap as narrow as this crystal's is often half the real one, or less."]}, "run_times": {"this_property": ["Our DFT code, r²SCAN single point with Bader charges (16 atoms, 120 k-points): 22 s on 16 vCPUs (Intel Xeon)."]}}